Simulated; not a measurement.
{"formula": "Ba3SrPt2O9", "space_group": "P-3m1", "property": "orbital make-up of the electronic states", "method": {"name": "r²SCAN, with Löwdin's projections of the states", "program": "our DFT code", "known_error": "In our tests on 61 crystals, our DFT code and VASP agreed within 0.05 eV on a centre and 1 point on a share nine times in ten, but another choice of orbitals often changes a share by 10 to 60% of itself, and typically moves a centre by 0.1 eV, or by 0.3 for an early metal's d and 0.7 for a metal's p."}, "notes": ["Our DFT code projects the states on free atoms' orbitals, made orthogonal by Löwdin's method, and our own script averages over energy, so counts and shares are approximate.", "A shell's centre is the mean energy of the middle 80% of its filled states, over all its element's atoms, and its marks are the means around their 10% and 90% points. Its count includes its share of the bonds, so a formally empty shell has one too.", "What a shell has below the lowest energy that is counted, as in the 2s bands of N, O and F, is left out, so its count can be short.", "Energies are from the Fermi level, and states are counted down to −12 eV, or −17 for Ba 5p. A shell may have gaps between its marks, so its centre is a mean and needn't be a level. Weight in a distant band can pull a mark far out, and the centre too.", "Densities of states are of both spins, and are converged to about 5%, except beside narrow peaks and in dips. Those at the Fermi level are averaged over about 0.1 eV, so beside a steep edge they take in its tail.", "The rest of the states lies in shells that aren't named, such as most elements' outer s, or in no orbital, as between the atoms. Most metals' empty p shells aren't projected on, so their neighbours' counts and shares take in part of that weight.", "The empty d shells of Ba and Sr are projected on for the shares, and not for the counts.", "The d shells of Ba and Sr are wide enough to take in part of the neighbours' states, so their weight at the Fermi level can be too high.", "These states are calculated without spin–orbit coupling, which would split Ba 5p and Pt 5d.", "The remaining notes are on the crystal's structure and ground state.", "Without a U, r²SCAN can turn an insulating oxide or halide with moments into a metal.", "r²SCAN can give a metal moments that are too large, or that the real one lacks, and can choose the wrong order."], "caution": "The crystal's structure or ground state is in some doubt; see the notes after the results.", "values": {"filled_shells": {"Ba 5p": {"electrons_per_atom": 5.9, "centre_eV": -11.47, "lower_mark_eV": -11.7, "upper_mark_eV": -10.8}, "Pt 5d": {"electrons_per_atom": 7.3, "centre_eV": -4.7, "lower_mark_eV": -6.9, "upper_mark_eV": -0.5}, "O 2p": {"electrons_per_atom": 5.1, "centre_eV": -2.69, "lower_mark_eV": -6.1, "upper_mark_eV": -0.8}}, "states_at_the_fermi_level_per_eV_per_atom": 0.53, "mean_states_per_eV_per_atom_in_ranges_from_the_fermi_level": {"−1.5 to 0 eV": 0.7, "−0.3 to 0 eV": 0.54, "0 to 0.3 eV": 0.44, "0 to 1.5 eV": 0.089}, "shares_at_the_fermi_level_percent": {"O 2p": 54, "Pt 5d": 38, "Ba 5d": 5, "Sr 4d": 1, "the rest": 3}, "states_at_the_fermi_level_per_eV_per_atom_of_its_element": {"Ba 5d": 0.12, "Sr 4d": 0.042, "Pt 5d": 1.5, "O 2p": 0.48}}, "structure": {"cell": {"a": 5.906, "c": 7.372}, "sites": [["Ba", "1a", 0, 0, 0], ["Ba", "2d", "1/3", "2/3", 0.3194], ["Sr", "1b", 0, 0, 0.5], ["Pt", "2d", "1/3", "2/3", 0.845], ["O", "3e", 0.5, 0, 0], ["O", "6i", 0.1809, 0.8191, 0.6933]], "relaxed_in": "r²SCAN", "starting_structure": "a calculated one from the Alexandria database"}, "ground_state": {"method": "r²SCAN", "program": "our DFT code", "energy_above_hull_meV_per_atom": 36, "magnetic_order": "ferromagnetic"}, "notes_on_the_results": {"notes": ["Within 1.5 eV of the Fermi level the density of states, per eV and atom and averaged over about 0.1 eV, is highest (0.97) at the lower end of that range. Unaveraged, it is under 0.002, as in a gap or a very light band, from about +0.32 to +1.67 eV.", "The remaining notes are on the crystal's structure and ground state.", "The Pt ions lie on a symmetry axis and, by a rough count from the net moment, may have their d level partly filled. Uniform strains that split it led to no clearly lower state, but no run started from a Jahn–Teller distortion that alternates from ion to ion. So r²SCAN could have missed a gap that needs such a distortion, or an order of the orbitals or charges.", "The ground state's Fermi level lies about 0.3 eV below a gap of about 1.4 eV, with 2 holes between them for every 15 atoms.", "The moments vanish in a run with spin–orbit coupling, so the magnetic order that is given may exist only without it."]}, "run_times": {"this_property": ["Our DFT code, r²SCAN single point with density of states, 2 runs (15 atoms, 245 k-points, 1,521-point k-mesh for the density of states, spin-polarised): 53 to 54 s each on 16 vCPUs (AMD EPYC).", "Of these, the runs added for the analysis of the shells (methods run: r²SCAN) used 14 vCPU-minutes.", "Of these, the runs added for the analysis of the Fermi level (methods run: r²SCAN) used 14 vCPU-minutes.", "A calculation may also rest on runs that weren't added for it."]}}